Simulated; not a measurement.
{"material": "amorphous Zr₃₇La₃₆Hf₂₇ oxide", "nominal_atomic_percent": {"Hf": 9.57, "La": 12.77, "O": 64.54, "Zr": 13.12}, "how_its_cells_were_made": "The learned potential PET-MAD-S 1.6 cooled 6 melts of about 99 atoms (starting temperature 4200 to 4500 K) at 92 to 98 K/ps, with its pressure corrected to DFT's, to 45% of their starting temperature, and then to 300 K in a few ps. VASP, in r²SCAN+rVV10 without spin, then relaxed each glass's atoms and volume at 0 K. Springs kept the hot anions from pairing. So fast a quench leaves more disorder than a real glass has, and the composition may really crystallise or unmix.", "cell": "Number 6 of 6. One cell's values scatter about the glass's.", "atoms_in_the_cell": {"Hf": 9, "La": 12, "O": 62, "Zr": 13}, "structure": {"method": "A learned potential's quench, last relaxed in r²SCAN+rVV10 by our DFT code.", "cubic_cell_side_angstrom": 10.985, "positions_angstrom": {"Hf": [[6.14, 9.89, 3.33], [9.43, 10.11, 3.65], [8.24, 4.4, 10.86], [3.3, 7.76, 8.27], [8.8, 3.62, 3.46], [5.01, 9.76, 6.45], [10.68, 6.43, 3.34], [1.35, 10.77, 9.8], [9.5, 9.53, 7.41]], "La": [[4.85, 9.62, 10.95], [7.16, 7.4, 8.77], [9.51, 8.54, 0.18], [7.63, 6.96, 5.03], [4.88, 4.16, 3.07], [3.74, 7.48, 3.79], [1.31, 10.08, 5.88], [1.64, 4.5, 5.33], [10.77, 2.23, 8.19], [2.4, 2.71, 0.68], [7.02, 1.61, 5.51], [4.09, 1.75, 8.33]], "O": [[6.4, 5.76, 6.61], [3.65, 5.18, 1.23], [6.12, 0.27, 7.45], [4.27, 5.84, 8.37], [5.37, 7.04, 10.84], [6.84, 5.04, 9.3], [8.21, 6.32, 0.39], [8.39, 2.02, 7.63], [9.3, 3.5, 1.38], [5.18, 8.66, 8.22], [8.81, 5.64, 3.3], [1.97, 1.67, 9.31], [5.58, 0.96, 10.11], [7.69, 8.54, 2.86], [3.29, 8.54, 6.31], [2.47, 2.72, 3.48], [3.71, 3.69, 9.84], [0.29, 10.7, 8.06], [5.1, 8.57, 2.1], [0.7, 1.42, 1.71], [7.14, 8.8, 0.01], [3.47, 0.24, 6.54], [8.79, 5.93, 7.18], [9.26, 10.56, 1.63], [5.62, 8.57, 4.91], [8.52, 10.33, 9.06], [7.83, 8.62, 6.77], [6.95, 2.72, 2.93], [2.78, 9.52, 9.14], [10.93, 6.81, 1.33], [9.19, 3.97, 9.17], [10.13, 8.23, 3.81], [7.66, 10.8, 4.21], [2.81, 0.09, 0.49], [0.56, 9.69, 0.3], [9.81, 10.61, 5.72], [1.83, 6.53, 7.57], [0.49, 4.46, 7.76], [6.0, 0.02, 1.69], [9.7, 7.84, 8.85], [1.41, 1.59, 5.54], [5.97, 3.17, 7.53], [0.44, 10.63, 3.57], [6.31, 4.11, 0.66], [10.97, 8.37, 6.65], [4.43, 2.37, 1.63], [7.93, 1.95, 10.79], [1.72, 5.99, 3.17], [8.13, 3.72, 5.41], [3.85, 5.43, 5.02], [10.91, 6.05, 5.38], [2.44, 8.27, 1.82], [3.01, 3.72, 7.27], [1.29, 4.64, 10.73], [5.93, 6.25, 3.14], [2.98, 10.61, 3.6], [5.25, 0.16, 4.75], [10.83, 3.77, 3.88], [4.8, 2.82, 5.18], [9.49, 1.59, 3.35], [10.61, 1.18, 10.25], [2.6, 6.79, 10.05]], "Zr": [[2.19, 4.91, 8.89], [10.7, 6.52, 7.37], [1.77, 10.15, 1.95], [0.51, 1.83, 3.71], [7.83, 4.2, 7.56], [4.98, 5.15, 10.44], [6.22, 1.87, 1.09], [1.89, 6.34, 0.94], [9.7, 1.42, 0.99], [6.7, 7.28, 1.52], [7.38, 0.89, 8.99], [4.78, 4.63, 6.65], [3.5, 1.3, 4.7]]}}, "density": {"method": "The volume that VASP's r²SCAN+rVV10 gave after the learned potential's quench.", "known_error": "It was 4% from the measured density (root mean square) in 45 oxide glasses and dense films.", "g_per_cm3": 6.83}, "thermal_conductivity": {"method": "Calculated by the harmonic theory of Allen and Feldman, in r²SCAN+rVV10 without spin, by our plane-wave PAW DFT code. That relaxed the cell's atoms again at its volume, to 0.003 eV/Å, and found its force constants by perturbation theory, at 500 eV and Γ. They were interpolated to 4×4×4 wavevectors, with the long-ranged forces of the Born charges. A mode's diffusivity sums its couplings to the others by the heat flux, and we gave that sum's delta function a Gaussian's standard deviation of 1.1 meV, which is four spacings of the lower half of the modes. The modes have Bose–Einstein statistics, and the structure is frozen at every temperature. Anharmonicity, the long free paths of sound waves, any electrons' heat and a film's interfaces are left out.", "known_error": "It usually reads low, and it failed its check on films. For about 55 bulk oxide glasses at room temperature, it gave a median 0.8 of the measured value, and 0.65 to 1.1 for eight in ten. About a quarter of those were measured as diffusivities, which we multiplied by our own heat capacities. For 19 oxide and nitride films the median was 0.8 too, but that range was 0.5 to 1.6, and it predicted the changes between one laboratory's films no better than assuming none. In–Zn and In–Ga–Zn oxides read 0.45 to 0.75, and no oxide of Hf or Zr could be checked. Other temperatures are nearly unchecked, and the cold values can be much lower still, as Si₃N₄'s was at 100 K.", "at_300_k_w_per_m_k": 0.829, "along_x_y_and_z_at_300_k_w_per_m_k": [0.841, 0.82, 0.825], "by_temperature_w_per_m_k": {"100 K": 0.428, "150 K": 0.586, "200 K": 0.698, "250 K": 0.775, "300 K": 0.829, "400 K": 0.894, "500 K": 0.929, "600 K": 0.949}}, "dielectric_response": {"method": "Perturbation theory in r²SCAN+rVV10 by our DFT code, on a shifted 2×2×2 mesh, with the ions' part from the harmonic modes at Γ. One soft mode can dominate that part in a cell.", "known_error": "These weren't themselves checked against measurements. In 356 oxide cells both constants were a median 2% above those of a method in VASP, whose static constant erred by about 25% against measured oxides. That one was 1.6 to 1.8 times too high for five of nine films with much La or Zr, and only 0.4 to 0.6 of the four highest measured constants, those of Nb₂O₅, SrTa₂O₆, LaLuO₃ and a bismuth borate.", "electronic_dielectric_constant": 4.44, "static_dielectric_constant": 23.0, "mean_born_charges_e": {"Hf": 5.0, "La": 4.26, "O": -2.59, "Zr": 4.97}}, "run_times": ["r²SCAN+rVV10 relaxation, perturbation theory with a field and Allen–Feldman sums in our DFT code (96 atoms): 664 s on 16 vCPUs (AMD EPYC)."]}